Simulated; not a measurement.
{"formula": "Mg2Ti3O8", "space_group": "P6_3mc", "property": "point defect", "of": {"defect": "O vacancy", "site": ["O", "6c", 0.1634, 0.8366, 0.2713]}, "method": {"name": "HSE06 supercell at one k-point, with the atoms held where r²SCAN left them after a search in PBEsol, and corrected for its size", "program": "VASP 6.6.1, with our DFT code for the band gap and the permittivities, and pydefect 0.10.1 for the correction", "known_error": "Seven anion vacancies' levels were 0.5 eV from measured ones on average."}, "notes": ["In such a compound of Ti, HSE06's gap may be too wide as well as too narrow, and the levels' depths err with it.", "The remaining notes are on the crystal's structure and ground state.", "In a wide-gap oxide of Ti, V, Nb, Ta, Mo or W, the gap in r²SCAN is typically 0 to 15% below the measured edge of absorption, by our tests."], "caution": "Some of these results are doubtful; see the notes after them.", "values": {"host_band_gap_eV": 4.39, "stable_charges": [2, 1, 0], "further_charges_may_be_stable": true, "transition_levels": [{"charges": "+2/+1", "above_valence_band_eV": 3.61, "below_conduction_band_eV": 0.78}, {"charges": "+1/0", "above_valence_band_eV": null, "below_conduction_band_eV": null}]}, "structure": {"cell": {"a": 5.915, "c": 9.341}, "sites": [["Mg", "2b", "1/3", "2/3", 0], ["Mg", "2b", "1/3", "2/3", 0.3931], ["Ti", "6c", 0.1628, 0.8372, 0.6726], ["O", "2a", 0, 0, 0.0649], ["O", "2b", "1/3", "2/3", 0.7856], ["O", "6c", 0.1634, 0.8366, 0.2713], ["O", "6c", 0.4811, 0.5189, 0.5503]], "relaxed_in": "r²SCAN", "starting_structure": "a calculated one from the Materials Project"}, "ground_state": {"method": "r²SCAN", "program": "our DFT code", "energy_above_hull_meV_per_atom": 48, "magnetic_order": "none"}, "notes_on_the_results": {"notes": ["Charges from +2 to 0 were calculated, in a supercell of 78 atoms whose images lie 10.2 Å apart. There, at one mean-value k-point, away from Γ, VASP relaxed seven defect structures with PBEsol, and then, with r²SCAN, the best at each charge that the defect held. A relaxation stops, often at its first step in the second functional, once it is predicted to gain under 4 meV more in the first or 8 meV in the second, and that gain is counted. One that runs out of steps may have up to 50 meV left. The size correction (after Kumagai and Oba) uses a static permittivity of 8 to 83 by axis. Of three sites it is on the one that is lowest at a charge of +2, by 0.46 and 0.98 eV in PBEsol. Its other charges were started only there, and on another site its levels may differ. Of the four sites that O has, only three were calculated.", "VASP then ran HSE06 on two of the defect's structures and on the perfect cell, with the atoms held. Those are the states that were stable in r²SCAN or might become so, and the hybrid hasn't tested any other charge. The valence-band top is the perfect cell's highest level, moved by r²SCAN's step from its k-point to the true top, and the gap of 4.4 eV is HSE06's by our DFT code.", "As the Fermi level rises through the gap, the defect's charge goes from +2 to +1, then 0. (+2/+1) lies 3.61 eV above the valence-band top and 0.78 eV below the conduction-band bottom. (+1/0) isn't settled: at a charge of 0, a further electron may well be held like the one before it, but this method can't show by how much. It isn't known whether the defect can turn negative.", "Counting from the valence-band top, the study from r²SCAN's energies, in the same gap, has (+2/+1) at 3.38 eV; (+1/0) not settled. That study's energy at a charge of +1 isn't plain r²SCAN's, whose self-interaction tends to spread a carrier. The trapped electron's energy is taken from its orbital, as calculated in the same structure without that carrier.", "At a charge of +2, its 2 nearest Ti (at first 1.91 Å away) move about 0.35 Å outwards, and its nearest Mg (at first 2.08 Å away) moves about 0.3 Å outwards. At a charge of +1, with one unpaired electron and 77% of the atoms' spin on two Ti, its 2 nearest Ti (at first 1.91 Å away) move about 0.35 Å outwards, and its nearest Mg (at first 2.08 Å away) moves about 0.25 Å outwards.", "With self-interaction taken out, the study in r²SCAN traps an electron 1.01 eV from the conduction-band bottom, at a charge of +1. Methods can differ by half an eV or more on such a carrier, even on one structure.", "The remaining notes are on the crystal's structure and ground state.", "Learned potentials relaxed some other structures of this formula and put them higher, and DFT didn't calculate them, so one may still be lower."]}, "run_times": {"this_property": ["Our DFT code, r²SCAN single point (26 atoms, 48 k-points): 7 s on 4 vCPUs (Intel Xeon 6975P-C).", "Our DFT code, HSE06 single point with band energies (26 atoms, 32 k-points, bands at 1 k-point): 62 s on 16 vCPUs (AMD EPYC).", "Our DFT code, r²SCAN single point with band energies (26 atoms, 75 k-points, bands at 4 k-points): 15 s on 4 vCPUs (Intel Xeon 6975P-C).", "Our DFT code, r²SCAN DFPT Γ-point phonons, permittivity and Born charges with their ground state (26 atoms, 48 k-points, further k-points of its own for the field's response): 72 s on 16 vCPUs (AMD EPYC).", "pydefect, finite-size charge corrections, 14 runs: 2 to 7 s each on 4 vCPUs, summing to 46 s.", "Its runs, timed or not, include those on the perfect crystal, and the semilocal search for the defect's structures."]}}